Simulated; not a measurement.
{"formula": "La3IrS2", "space_group": "Immm", "property": "band gap", "method": {"name": "HSE06, without phonons or spin–orbit coupling", "program": "dft", "known_error": "In our tests HSE06 closed several narrow gaps, of up to 0.3 eV, and an optical one of 0.75 eV. A zero can also be false where the real crystal has a lower symmetry."}, "notes": ["The calculation keeps the crystal's symmetry, so it could miss a gap that needs orbitals or charges to order, or atoms to pair."], "structure": {"cell": {"a": 4.087, "b": 6, "c": 12.791}, "sites": [["La", "2a", 0, 0, 0], ["La", "4i", 0, 0, 0.3446], ["Ir", "2d", 0.5, 0, 0.5], ["S", "4j", 0.5, 0, 0.1695]], "relaxed_in": "r²SCAN+rVV10", "starting_structure": "a guess, made by putting other elements into another crystal's structure, and relaxing or resizing it with learned potentials"}, "values": {"band_gap_eV": 0.0, "band_gap_with_spin_orbit_eV": null}, "ground_state": {"method": "r²SCAN+rVV10", "program": "dft", "energy_above_hull_meV_per_atom": 31, "band_gap_eV": 0.0, "band_gap_with_spin_orbit_eV": 0.0, "magnetic_order": "none"}, "notes_on_the_results": {"notes": ["HSE06 with spin–orbit coupling wasn't run, since so plain a metal would have no gap with it either."]}, "run_times": {"this_property": ["HSE06 single point with band energies (6 atoms, 135 k-points, bands at 11 k-points): 30 s on 16 vCPUs (AMD EPYC).", "HSE06 single point (6 atoms, 135 k-points): 23 s on 16 vCPUs (Intel Xeon).", "Together these used 14 vCPU-minutes."]}}